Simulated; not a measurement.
{"formula": "Y2O3", "space_group": "C2/m", "property": "point defect", "of": {"defect": "Dy on Y's site", "site": ["Y", "4i", 0.1906, 0, 0.137]}, "method": {"name": "HSE06 supercell at one k-point, with the atoms held where r²SCAN left them after a search in PBEsol, and corrected for its size, with the 4f electrons of Dy held in the core, as many as Dy³⁺ has", "program": "VASP 6.6.1, with our DFT code for the band gap and the permittivities, and pydefect 0.10.1 for the correction", "known_error": "This sort of defect wasn't checked systematically, but donors' levels deeper than 0.1 eV were 0.3 eV from measured ones on average, and anion vacancies' 0.5 eV; any level at which the 4f shell of Dy gains or loses an electron is missing, and so is any charge that needs one."}, "notes": ["An electron that might trap itself beside it wasn't sought.", "The remaining notes are on the crystal's structure and ground state.", "A real form can lie above another if it is made at high pressure or temperature. DFT can also misrank two forms, as r²SCAN puts rutile above anatase, and hcp Co above bcc.", "The gap in r²SCAN is typically 20 to 30% too narrow, by our tests."], "caution": "Some of these results are doubtful; see the notes after them.", "values": {"stable_charges": null, "transition_levels": null}, "structure": {"cell": {"a": 13.947, "b": 3.489, "c": 8.613, "beta": 100.2}, "sites": [["Y", "4i", 0.1353, 0, 0.4875], ["Y", "4i", 0.1906, 0, 0.137], ["Y", "4i", 0.4671, 0, 0.1866], ["O", "2a", 0, 0, 0], ["O", "4i", 0.0291, 0, 0.6569], ["O", "4i", 0.2934, 0, 0.3767], ["O", "4i", 0.3254, 0, 0.0302], ["O", "4i", 0.3724, 0, 0.7177]], "relaxed_in": "r²SCAN", "starting_structure": "a calculated one from the Materials Project"}, "ground_state": {"method": "r²SCAN", "program": "our DFT code", "energy_above_hull_meV_per_atom": 34, "magnetic_order": "none"}, "notes_on_the_results": {"notes": ["Charges from +2 to −2 were calculated, in a supercell of 75 atoms whose images lie 10.2 Å apart. There, at one mean-value k-point, away from Γ, VASP relaxed 17 defect structures with PBEsol, and then, with r²SCAN, the best at each charge that the defect held. A relaxation stops, often at its first step in the second functional, once it is predicted to gain under 4 meV more in the first or 8 meV in the second, and that gain is counted. One that runs out of steps may have up to 50 meV left. The size correction (after Kumagai and Oba) uses a static permittivity of 17 to 26 by axis. Of three sites it is on the one that is lowest at a charge of 0, by 0.00 and 0.03 eV in PBEsol. Its other charges were started only there, and on another site its levels may differ.", "VASP then ran HSE06 on four of the defect's structures and on the perfect cell, with the atoms held. Those are the states that were stable in r²SCAN or might become so, and the hybrid hasn't tested any other charge. The valence-band top is the perfect cell's highest level, moved by r²SCAN's step from its k-point to the true top, and the gap of 5.6 eV is HSE06's by our DFT code.", "Its levels in HSE06 aren't settled, since the study in r²SCAN, with self-interaction taken out, traps a hole on it, and the hybrid binds it less than that study does, and by under 0.6 eV if at all, on a structure from that study.", "Counting from the valence-band top, the study from r²SCAN's energies, in the same gap, has (+1/0) at 0.57 eV; (0/−2) unsettled at 5.47 eV. That study's energy at a charge of +1 isn't plain r²SCAN's, whose self-interaction tends to spread a carrier. The trapped hole's energy is taken from its orbital, as calculated in the same structure without that carrier. Not all of that study's levels are settled.", "These further numbers aren't settled. By HSE06's own states, at +2, +1, 0 and −2, the metastable (+1/0) lies 0.20 eV above the valence-band top, (+2/0) lies 0.23 eV above the valence-band top and (0/−2) lies 0.10 eV below the conduction-band bottom.", "The remaining notes are on the crystal's structure and ground state.", "The crystal lies 34 meV per atom above another structure of this formula, a measured one (COD 1513300) in space group Ia-3."]}, "run_times": {"this_property": ["Our DFT code, r²SCAN single point (15 atoms, 60 k-points): 8 s on 4 vCPUs (AMD EPYC).", "Our DFT code, HSE06 single point with band energies (15 atoms, 36 k-points, bands at 3 k-points): 51 s on 16 vCPUs (AMD EPYC).", "Our DFT code, r²SCAN single point with band energies (15 atoms, 108 k-points, bands at 4 k-points): 9 s on 4 vCPUs (AMD EPYC).", "Our DFT code, r²SCAN DFPT Γ-point phonons, permittivity and Born charges with their ground state (15 atoms, 60 k-points, further k-points of its own for the field's response): 31 s on 16 vCPUs (Intel Xeon).", "pydefect, finite-size charge corrections, 26 runs: 2 to 6 s each on 4 vCPUs, summing to 79 s.", "Its runs, timed or not, include those on the perfect crystal, and the semilocal search for the defect's structures."]}}